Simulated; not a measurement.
{"formula": "HfTi2Ni4Sb4", "space_group": "I-42m", "property": "phonon spectrum", "method": {"name": "harmonic phonons by finite displacements in r²SCAN", "program": "The DFT code for the forces and phonopy 4.13 for the interpolation, with our own scripts for the force constants and sums", "known_error": "In our tests of r²SCAN on insulators without moments, the highest optical frequency at Γ, without any longitudinal shift, was typically 1.3% from the measured one (91 crystals) and the entropy at 298 K 1.2% (62), with nine in ten within about 6 and 4%, but one soft polar mode was 30% too low."}, "notes": ["The force constants are from frozen waves at 4 distinct wavevectors, on a superlattice that is at least 11 Å across.", "The LO–TO splitting is from Born charges and ε∞ found by perturbation theory with r²SCAN.", "The optical frequencies at Γ are without the shift of the longitudinal modes.", "The sums over the modes are given whether or not the crystal survives to each temperature, and leave out anharmonicity and thermal expansion.", "An instability between the calculated wavevectors could be missed, as could a weak one to a uniform strain.", "The Debye temperature is that of a Debye spectrum with the same mean frequency, and can lie far from the usual one, which rests on the sound waves.", "The dispersion's lines are in the reciprocal axes of the conventional cell, and run from Γ up to the wave that doubles the primitive cell. A point with * is interpolated, which is least sure for the lowest branches, and can make a real mode imaginary. At ζ = 0 the longitudinal modes have their shift for that direction.", "Wavevectors q are in the reciprocal axes of the conventional cell.", "The values leave out spin–orbit coupling."], "caution": "The crystal's structure or ground state is in some doubt; see the notes after the results.", "values": {"has_imaginary_modes": false, "highest_frequency_cm-1": 288, "optical_frequencies_at_gamma_cm-1": [103, 103, 115, 115, 115, 126, 134, 134, 145, 167, 170, 170, 185, 192, 192, 215, 215, 219, 223, 230, 246, 247, 250, 250, 259, 259, 259, 268, 272, 272], "highest_longitudinal_frequency_at_gamma_cm-1": 288, "frequencies_at_zone_boundary_cm-1": {"q = (1/2, 0, 1/2)": [70, 77, 89, 99, 100, 114, 119, 127, 128, 130, 140, 149, 154, 164, 175, 185, 192, 197, 203, 214, 216, 224, 228, 234, 238, 251, 255, 258, 260, 267, 269, 274, 284], "q = (0, 0, 1)": [71, 71, 76, 76, 106, 112, 112, 121, 123, 126, 126, 135, 149, 179, 179, 182, 191, 197, 197, 212, 214, 214, 234, 251, 251, 253, 258, 258, 261, 266, 272, 272, 281], "q = (1/2, 1/2, 0)": [71, 83, 104, 105, 110, 111, 113, 121, 127, 141, 152, 152, 166, 170, 173, 175, 193, 199, 205, 218, 220, 220, 231, 234, 237, 240, 244, 256, 263, 268, 270, 271, 279]}, "dispersion_cm-1": {"(ζ, 0, 0)": {"ζ = 0": [0, 0, 0, 103, 103, 115, 115, 115, 126, 134, 134, 145, 167, 170, 175, 185, 192, 192, 215, 216, 219, 223, 230, 246, 247, 250, 253, 259, 259, 268, 271, 272, 281], "ζ = 1/2*": [70, 75, 89, 97, 107, 109, 116, 117, 129, 137, 147, 147, 153, 163, 176, 191, 192, 197, 203, 205, 221, 224, 227, 236, 237, 249, 255, 258, 260, 268, 272, 272, 283], "ζ = 1": [71, 71, 76, 76, 106, 112, 112, 121, 123, 126, 126, 135, 149, 179, 179, 182, 191, 197, 197, 212, 214, 214, 234, 251, 251, 253, 258, 258, 261, 266, 272, 272, 281]}, "(ζ, ζ, 0)": {"ζ = 0": [0, 0, 0, 103, 103, 115, 115, 115, 126, 134, 134, 145, 167, 170, 175, 185, 192, 192, 215, 216, 219, 223, 230, 246, 247, 250, 253, 259, 259, 268, 271, 272, 281], "ζ = 1/4*": [55, 56, 90, 96, 107, 113, 116, 121, 130, 138, 139, 144, 161, 161, 182, 183, 195, 196, 207, 215, 221, 222, 225, 241, 244, 245, 248, 257, 261, 269, 270, 275, 279], "ζ = 1/2": [71, 83, 104, 105, 110, 111, 113, 121, 127, 141, 152, 152, 166, 170, 173, 175, 193, 199, 205, 218, 220, 220, 231, 234, 237, 240, 244, 256, 263, 268, 270, 271, 279]}, "(0, 0, ζ)": {"ζ = 0": [0, 0, 0, 103, 103, 115, 115, 115, 126, 134, 134, 145, 167, 170, 170, 185, 192, 192, 215, 215, 219, 227, 230, 246, 250, 250, 251, 259, 259, 259, 272, 272, 288], "ζ = 1/2*": [40, 40, 69, 96, 96, 113, 113, 121, 129, 130, 130, 133, 157, 175, 175, 186, 195, 195, 210, 212, 215, 215, 233, 251, 251, 253, 258, 258, 259, 260, 272, 272, 284], "ζ = 1": [71, 71, 76, 76, 106, 112, 112, 121, 123, 126, 126, 135, 149, 179, 179, 182, 191, 197, 197, 212, 214, 214, 234, 251, 251, 253, 258, 258, 261, 266, 272, 272, 281]}}, "density_of_states": {"bin_width_cm-1": 20, "percent_of_modes": [0, 0, 1, 4, 5, 11, 10, 6, 8, 10, 8, 9, 13, 12, 3]}, "mean_frequency_cm-1": 184, "mean_frequency_by_element_cm-1": {"Hf": 136, "Ti": 230, "Ni": 209, "Sb": 148}, "debye_temperature_of_the_mean_frequency_K": 353, "widest_gap_cm-1": 0, "zero_point_energy_meV_per_atom": 34.2, "vibrational_free_energy_meV_per_atom": {"50 K": 34, "100 K": 31, "200 K": 15, "298 K": -12, "600 K": -137, "1000 K": -363}, "vibrational_entropy_J_per_K_mol_atoms": {"50 K": 2.3, "100 K": 9.1, "200 K": 21.8, "298 K": 30.7, "600 K": 47.5, "1000 K": 60.1}, "isochoric_heat_capacity_J_per_K_mol_atoms": {"50 K": 5.5, "100 K": 14.5, "200 K": 21.3, "298 K": 23.2, "600 K": 24.5, "1000 K": 24.8}, "isochoric_specific_heat_at_298_K_J_per_g_K": 0.256, "mean_on_site_force_constant_N_per_m": {"Hf": 221, "Ti": 157, "Ni": 161, "Sb": 181}, "rms_displacement_along_one_axis_at_298_K_Å": {"Hf": 0.061, "Ti": 0.068, "Ni": 0.07, "Sb": 0.068}, "rms_displacement_along_one_axis_at_0_K_Å": {"Hf": 0.028, "Ti": 0.041, "Ni": 0.04, "Sb": 0.033}, "rms_displacement_by_axis_at_298_K_Å": {"Hf": {"c": 0.064, "perpendicular to c": 0.06}, "Ti": {"c": 0.067, "perpendicular to c": 0.068}, "Ni": {"c": 0.07, "perpendicular to c": 0.07}, "Sb": {"c": 0.067, "perpendicular to c": 0.069}}}, "structure": {"cell": {"a": 5.94, "c": 11.722}, "sites": [["Hf", "2a", 0, 0, 0], ["Ti", "4d", 0, 0.5, 0.25], ["Ni", "8i", 0.2403, 0.2403, 0.1323], ["Sb", "4c", 0, 0.5, 0], ["Sb", "4e", 0, 0, 0.263]], "relaxed_in": "r²SCAN", "starting_structure": "a calculated one from the Open Quantum Materials Database"}, "ground_state": {"method": "r²SCAN", "program": "dft", "energy_above_hull_meV_per_atom": 6, "magnetic_order": "none"}, "notes_on_the_results": {"notes": ["The zone's boundary is listed only where a wave doubles the cell. The softest mode there has 53% of its kinetic energy on Sb, 25% on Hf and 19% on Ni. Sb moves furthest.", "The spectrum has no gap wider than 6 cm⁻¹.", "The remaining notes are on the crystal's structure and ground state.", "Without spin–orbit coupling, a narrow gap in r²SCAN of a compound of Sb, Te, Hg or Tl can be too wide as well as too narrow."]}, "run_times": {"this_property": ["r²SCAN single point (11 atoms, 256 k-points): 33 s on 4 vCPUs (AMD EPYC).", "r²SCAN single point, 45 runs: from 23 s (11 atoms, 256 k-points) to 84 s (22 atoms, 128 k-points) on 16 vCPUs (AMD EPYC), summing to 43 min.", "r²SCAN DFPT permittivity and Born charges with their ground state (11 atoms, 147 k-points, further k-points of its own for the field's response): 21 s on 16 vCPUs (AMD EPYC).", "phonopy, phonon spectrum and thermal properties from given force constants (11 atoms): 3 s on 4 vCPUs (AMD EPYC).", "phonopy, phonon density of states from given force constants (11 atoms): 2 s on 4 vCPUs (AMD EPYC).", "phonopy, phonon dispersion from given force constants (11 atoms): 2 s on 4 vCPUs (AMD EPYC).", "Together these used 12 vCPU-hours."]}}